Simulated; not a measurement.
{"material": "ScPd₂Ga on InGaP₂(001)", "family": "metallic compounds on III–V and II–VI semiconductors", "design": {"semiconductor": "InGaP2", "face": "(001)", "contact": "ScPd2Ga"}, "name": "ScPd₂Ga on InGaP₂(001)", "semiconductor": "InGaP2", "semiconductor_face": "(001)", "contact": "ScPd2Ga", "contact_structure": "relaxed from COD 1523491", "contact_space_group": "Fm-3m", "spin": "none, so any magnetic order is left out", "terminating_element": null, "segregated_element": null, "method": "Periodic cells of alternating semiconductor and contact, each with two interfaces and its own orientation of the contact, which takes the strain. The learned potential PET-MAD chose each cell's endings and arrangement. Our DFT code then relaxed all but the semiconductor's middle in r²SCAN (PAW, 480 eV). A barrier joins r²SCAN's Fermi level to the bulk's HSE06 band edges through the electrostatic potential in that middle, with spin–orbit coupling in the valence edge. It and the interface energy are means of the cell's two interfaces. The interface energy is against the bulk semiconductor and the strained contact, whose strain energy is the learned potential's, at the chemical potentials given, which are in the middle of any range that is left free, and against the pure element for any added atoms. That with no reservoir has each cell at the potentials that favour it least, of those that the two crystals allow with the difference between the two mixed elements held as given. A relaxation has settled once its forces are under 0.12 eV/Å and the next step promises under 0.03 eV, or once they are under 0.35 eV/Å and two steps have gained under 0.03 eV.", "check_against_measurements": {"summary": "This method failed its comparison with measurements on such contacts. Against 47 published barriers of cleanly laid contacts on III–V crystals, nearly all pure metals and two on an antimony-covered face, it was 0.30 eV off (root mean square), and 0.19 eV too low on average. The difference between two contacts on one crystal was 0.22 eV off, which is worse than the 0.17 eV of predicting none, though the difference between two semiconductors under one metal did beat that. These compounds, the ordered alloys and interface energies are unchecked. So these values are this method's, and aren't known to be a real contact's.", "properties": {}}, "notes": ["every interface is clean and at 0 K; the search lets the outer 3 to 4 Å of each crystal mix, which for a reactive metal can take up most or all of the contact, as that may be only 11 Å thick", "the search is short and can miss the lowest arrangement, and the barriers have no image lowering or band bending", "the k-mesh is shifted to leave out the zone's centre, so states at a band's very edge aren't sampled; a negative barrier means that the Fermi level lies in the band, and its size is rough", "VASP supplied the band edges' small steps from the k-mesh to the true extrema, and the spin–orbit shift", "the two mixed elements' chemical potentials differ as the energies of formation of InP and GaP do, or as nearly as the contact allows", "InGaP₂ is an ordered crystal, which stands for the alloy with equal parts"], "caution": "Some of these results are doubtful; see the notes after them.", "electron_barrier_eV": 0.75, "hole_barrier_eV": 0.98, "hse06_band_gap_eV": 1.73, "interface_energy_J_per_m2": 0.54, "interface_energy_with_no_reservoir_J_per_m2": 0.86, "values_are": "means over the cells", "cells_without_a_result": 0, "barrier_standard_error_eV": 0.31, "barrier_standard_error_is": "from the difference between a cell's two interfaces", "chemical_potentials_against_the_elements_eV": {"In": -0.35, "Ga": -0.64, "P": -0.35, "Sc": -1.47, "Pd": -0.74}, "cells": [{"contact_face": "(100)", "contact_strains_percent": [-0.1, -0.1], "area_angstrom2": 80.1, "formula": "Ga36In20P44Pd32Sc17", "electron_barrier_eV": 0.75, "hole_barrier_eV": 0.98, "interface_energy_J_per_m2": 0.54, "rough_electron_barriers_at_the_semiconductors_upper_and_lower_faces_from_the_field_in_its_middle_eV": [0.44, 1.06], "k_mesh": [4, 4, 1], "largest_force_eV_per_angstrom": 0.051, "relaxation_settled": true, "thickest_mixed_layer_angstrom": 1.8, "contact_atoms": 65, "contact_atoms_over_3.6_angstrom_from_the_semiconductors": 40, "structure_from_the_learned_potential": {"lattice_angstrom": [[4.002, 8.004, 0.0], [-8.004, 4.002, 0.0], [-1.11, -2.937, 37.194]], "species": ["Pd", "Pd", "Pd", "Pd", "Pd", "Pd", "Pd", "Pd", "Ga", "Sc", "Ga", "Ga", "Ga", "Sc", "Sc", "Sc", "Pd", "Pd", "P", "Pd", "P", "P", "P", "In", "In", "In", "In", "In", "P", "P", "P", "P", "P", "Ga", "Ga", "Ga", "Ga", "Ga", "P", "P", "P", "P", "P", "In", "In", "In", "In", "In", "P", "P", "P", "P", "P", "Ga", "Ga", "Ga", "Ga", "Ga", "P", "P", "P", "P", "P", "In", "In", "In", "In", "In", "P", "P", "P", "P", "P", "Ga", "Ga", "Ga", "Ga", "Ga", "P", "P", "P", "P", "P", "In", "In", "In", "In", "In", "P", "P", "P", "P", "P", "Ga", "Ga", "Ga", "Ga", "Ga", "Sc", "P", "P", "P", "P", "Pd", "P", "Pd", "Pd", "Pd", "Pd", "Sc", "Sc", "Sc", "Ga", "Ga", "Sc", "Ga", "Ga", "Pd", "Pd", "Pd", "Pd", "Pd", "Pd", "Pd", "Pd", "Sc", "Sc", "Sc", "Sc", "Ga", "Ga", "Ga", "Ga", "Pd", "Pd", "Pd", "Pd", "Pd", "Pd", "Pd", "Pd", "Sc", "Sc", "Sc", "Sc", "Ga", "Ga", "Ga", "Ga"], "cartesian_positions_angstrom": [[-4.024, 5.079, -15.198], [-1.98, 9.035, -15.062], [0.529, 2.748, -15.012], [-4.721, 7.959, -15.106], [2.374, 6.787, -14.929], [-3.138, 1.345, -14.809], [-0.462, 6.493, -14.838], [-6.896, 3.843, -14.962], [-4.884, 2.943, -13.693], [-1.936, 3.893, -13.887], [-2.687, 6.901, -13.723], [1.095, 4.859, -13.63], [-0.853, 1.013, -13.591], [-5.574, 5.973, -13.138], [0.288, 7.908, -12.735], [-3.924, 9.579, -12.918], [0.042, 2.999, -12.172], [-7.147, 4.029, -11.878], [-2.045, 8.022, -11.564], [-4.402, 3.999, -11.567], [-5.801, 8.124, -11.534], [2.493, 7.92, -11.332], [-2.053, 3.997, -11.331], [-2.037, 10.271, -10.064], [-6.059, 5.764, -9.988], [-2.063, 6.079, -9.887], [-1.947, 1.954, -9.803], [2.031, 5.936, -9.736], [-0.063, 9.989, -8.398], [-4.069, 6.028, -8.352], [-0.044, 6.023, -8.324], [-3.92, 10.001, -8.295], [0.053, 2.011, -8.278], [-4.004, 4.001, -7.071], [-3.993, 7.999, -7.012], [0.017, 0.003, -6.995], [0.005, 4.014, -7.007], [-0.017, 8.03, -7.029], [-5.979, 3.999, -5.71], [2.007, 4.013, -5.708], [1.994, 8.008, -5.723], [-2.014, 4.0, -5.73], [-1.997, 7.995, -5.704], [-2.001, 10.005, -4.164], [-6.003, 6.003, -4.164], [2.001, 6.003, -4.164], [-2.001, 2.001, -4.164], [-2.001, 6.003, -4.164], [0.0, 10.005, -2.616], [-4.002, 6.003, -2.616], [-4.002, 10.005, -2.616], [0.0, 2.001, -2.616], [0.0, 6.003, -2.616], [-4.002, 4.002, -1.308], [-4.002, 8.004, -1.308], [0.0, 0.0, -1.308], [0.0, 4.002, -1.308], [0.0, 8.004, -1.308], [-6.003, 4.002, 0.0], [2.001, 4.002, 0.0], [2.001, 8.004, 0.0], [-2.001, 4.002, 0.0], [-2.001, 8.004, 0.0], [-2.001, 10.005, 1.549], [-6.003, 6.003, 1.549], [2.001, 6.003, 1.549], [-2.001, 2.001, 1.549], [-2.001, 6.003, 1.549], [0.0, 10.005, 3.098], [-4.002, 6.003, 3.098], [-4.002, 10.005, 3.098], [0.0, 2.001, 3.098], [0.0, 6.003, 3.098], [-4.002, 4.002, 4.406], [-4.002, 8.004, 4.406], [0.0, 0.0, 4.406], [0.0, 4.002, 4.406], [0.0, 8.004, 4.406], [-6.015, 4.039, 5.762], [2.004, 3.99, 5.704], [2.002, 8.015, 5.728], [-1.993, 3.976, 5.708], [-1.998, 7.984, 5.703], [2.067, 5.995, 7.215], [-1.988, 9.982, 7.222], [-2.024, 5.977, 7.228], [-2.029, 2.007, 7.283], [-6.025, 6.066, 7.329], [-3.974, 5.998, 8.817], [-0.044, 9.972, 8.811], [0.014, 5.929, 8.84], [-0.058, 2.046, 8.874], [-3.933, 9.935, 8.89], [-4.213, 3.99, 10.1], [0.114, 8.011, 10.146], [-7.936, 4.035, 10.151], [-0.455, 3.947, 10.277], [-3.664, 7.71, 10.456], [2.057, 5.563, 10.478], [-2.4, 4.061, 11.545], [2.128, 7.85, 11.503], [-1.644, 7.902, 11.661], [-6.087, 4.359, 11.565], [-5.524, 6.62, 11.991], [0.8, 4.25, 12.31], [-2.504, 1.876, 12.384], [-1.638, 10.174, 12.317], [-2.73, 6.066, 12.807], [-4.061, 8.825, 12.794], [0.015, 2.0, 13.636], [-4.124, 3.939, 13.722], [1.929, 6.281, 13.71], [-0.926, 5.057, 14.267], [-3.026, 10.92, 14.29], [-1.882, 8.088, 14.38], [-4.84, 6.93, 14.356], [0.886, 9.056, 14.561], [-1.805, 2.975, 15.636], [3.074, 8.121, 15.65], [-6.095, 5.036, 15.675], [-4.375, 9.171, 15.612], [-0.914, 10.334, 15.864], [1.002, 3.884, 15.683], [-3.039, 5.714, 15.713], [0.281, 6.863, 15.759], [-4.947, 7.023, 17.28], [-0.939, 4.969, 17.296], [-3.065, 10.989, 17.318], [1.028, 9.03, 17.38], [0.057, 1.974, 17.329], [-3.919, 4.041, 17.448], [2.039, 5.979, 17.452], [-1.953, 8.059, 17.332], [1.089, 3.922, 18.968], [-2.953, 6.097, 18.845], [3.017, 7.984, 18.998], [-1.045, 10.113, 18.913], [-4.026, 8.974, 19.035], [0.06, 6.963, 18.88], [-5.962, 5.031, 18.933], [-1.816, 2.944, 18.925], [-3.812, 4.001, 20.51], [0.024, 1.99, 20.632], [-1.882, 7.995, 20.548], [1.957, 6.012, 20.651], [-2.972, 10.998, 20.434], [0.994, 9.016, 20.418], [-4.935, 6.99, 20.533], [-0.962, 5.017, 20.333]]}, "structure_relaxed_in_r2scan": {"lattice_angstrom": [[4.002, 8.004, 0.0], [-8.004, 4.002, 0.0], [-1.141, -2.989, 37.166]], "species": ["Pd", "Pd", "Pd", "Pd", "Pd", "Pd", "Pd", "Pd", "Ga", "Sc", "Ga", "Ga", "Ga", "Sc", "Sc", "Sc", "Pd", "Pd", "P", "Pd", "P", "P", "P", "In", "In", "In", "In", "In", "P", "P", "P", "P", "P", "Ga", "Ga", "Ga", "Ga", "Ga", "P", "P", "P", "P", "P", "In", "In", "In", "In", "In", "P", "P", "P", "P", "P", "Ga", "Ga", "Ga", "Ga", "Ga", "P", "P", "P", "P", "P", "In", "In", "In", "In", "In", "P", "P", "P", "P", "P", "Ga", "Ga", "Ga", "Ga", "Ga", "P", "P", "P", "P", "P", "In", "In", "In", "In", "In", "P", "P", "P", "P", "P", "Ga", "Ga", "Ga", "Ga", "Ga", "Sc", "P", "P", "P", "P", "Pd", "P", "Pd", "Pd", "Pd", "Pd", "Sc", "Sc", "Sc", "Ga", "Ga", "Sc", "Ga", "Ga", "Pd", "Pd", "Pd", "Pd", "Pd", "Pd", "Pd", "Pd", "Sc", "Sc", "Sc", "Sc", "Ga", "Ga", "Ga", "Ga", "Pd", "Pd", "Pd", "Pd", "Pd", "Pd", "Pd", "Pd", "Sc", "Sc", "Sc", "Sc", "Ga", "Ga", "Ga", "Ga"], "cartesian_positions_angstrom": [[-3.888, 5.127, -15.247], [-1.909, 9.032, -15.087], [0.504, 2.781, -15.03], [-4.672, 7.977, -15.125], [2.32, 6.806, -14.954], [-3.112, 1.403, -14.749], [-0.525, 6.348, -14.938], [-6.915, 3.817, -14.9], [-4.853, 2.997, -13.705], [-1.937, 3.853, -13.818], [-2.65, 6.933, -13.76], [1.162, 4.854, -13.682], [-0.856, 1.003, -13.57], [-5.523, 5.972, -13.147], [0.294, 7.812, -12.794], [-3.937, 9.553, -12.885], [0.089, 2.998, -12.208], [-7.138, 4.026, -11.897], [-2.04, 7.986, -11.603], [-4.4, 4.014, -11.536], [-5.82, 8.127, -11.553], [2.449, 7.938, -11.339], [-2.04, 3.979, -11.273], [-2.048, 10.26, -10.093], [-6.065, 5.785, -10.012], [-2.06, 6.07, -9.873], [-1.975, 1.934, -9.779], [2.033, 5.946, -9.754], [-0.088, 9.989, -8.383], [-4.079, 6.027, -8.348], [-0.035, 6.024, -8.32], [-3.919, 9.996, -8.302], [0.054, 2.005, -8.279], [-4.013, 4.0, -7.064], [-4.003, 8.0, -7.012], [0.014, -0.002, -7.0], [0.0, 4.01, -7.01], [-0.027, 8.026, -7.023], [-5.988, 3.999, -5.701], [2.0, 4.014, -5.703], [1.992, 8.009, -5.719], [-2.016, 4.0, -5.726], [-2.008, 7.994, -5.697], [-2.001, 10.005, -4.164], [-6.003, 6.003, -4.164], [2.001, 6.003, -4.164], [-2.001, 2.001, -4.164], [-2.001, 6.003, -4.164], [0.0, 10.005, -2.616], [-4.002, 6.003, -2.616], [-4.002, 10.005, -2.616], [0.0, 2.001, -2.616], [0.0, 6.003, -2.616], [-4.002, 4.002, -1.308], [-4.002, 8.004, -1.308], [0.0, 0.0, -1.308], [0.0, 4.002, -1.308], [0.0, 8.004, -1.308], [-6.003, 4.002, 0.0], [2.001, 4.002, 0.0], [2.001, 8.004, 0.0], [-2.001, 4.002, 0.0], [-2.001, 8.004, 0.0], [-2.001, 10.005, 1.549], [-6.003, 6.003, 1.549], [2.001, 6.003, 1.549], [-2.001, 2.001, 1.549], [-2.001, 6.003, 1.549], [0.0, 10.005, 3.098], [-4.002, 6.003, 3.098], [-4.002, 10.005, 3.098], [0.0, 2.001, 3.098], [0.0, 6.003, 3.098], [-4.002, 4.002, 4.406], [-4.002, 8.004, 4.406], [0.0, 0.0, 4.406], [0.0, 4.002, 4.406], [0.0, 8.004, 4.406], [-6.018, 4.031, 5.762], [2.0, 3.998, 5.709], [2.001, 8.014, 5.734], [-1.993, 3.976, 5.698], [-2.003, 7.98, 5.702], [2.061, 5.994, 7.245], [-2.006, 9.968, 7.238], [-2.027, 5.968, 7.231], [-2.022, 2.012, 7.29], [-6.034, 6.062, 7.334], [-3.977, 6.012, 8.808], [-0.046, 9.989, 8.803], [0.004, 5.949, 8.845], [-0.063, 2.065, 8.897], [-3.951, 9.922, 8.912], [-4.257, 4.005, 10.084], [0.094, 8.026, 10.133], [-7.963, 4.046, 10.162], [-0.508, 3.976, 10.304], [-3.701, 7.729, 10.474], [2.031, 5.561, 10.536], [-2.47, 4.044, 11.535], [2.086, 7.865, 11.469], [-1.671, 7.981, 11.628], [-6.113, 4.459, 11.574], [-5.56, 6.732, 11.964], [0.696, 4.312, 12.376], [-2.331, 1.893, 12.45], [-1.675, 10.278, 12.247], [-2.771, 6.062, 12.793], [-4.057, 8.878, 12.823], [0.105, 1.992, 13.629], [-4.085, 3.926, 13.801], [1.94, 6.349, 13.696], [-0.906, 5.024, 14.232], [-2.997, 10.933, 14.31], [-1.855, 8.112, 14.307], [-4.801, 6.938, 14.346], [0.897, 9.058, 14.581], [-1.808, 2.977, 15.625], [3.104, 8.145, 15.621], [-6.02, 5.024, 15.726], [-4.335, 9.156, 15.616], [-0.974, 10.23, 15.909], [1.046, 3.866, 15.647], [-2.903, 5.833, 15.722], [0.209, 6.888, 15.748], [-4.928, 7.022, 17.284], [-0.865, 4.931, 17.289], [-3.097, 11.018, 17.338], [1.071, 9.022, 17.39], [0.077, 1.985, 17.283], [-3.872, 4.032, 17.314], [2.031, 5.99, 17.4], [-1.944, 8.064, 17.307], [1.111, 3.916, 18.957], [-2.866, 6.071, 18.769], [2.952, 7.915, 19.058], [-1.029, 10.091, 18.872], [-4.023, 8.985, 19.004], [0.053, 6.98, 18.889], [-5.931, 5.004, 18.876], [-1.802, 2.948, 18.929], [-3.832, 4.032, 20.413], [0.081, 1.925, 20.565], [-1.915, 7.997, 20.539], [1.951, 5.957, 20.662], [-2.973, 10.961, 20.455], [1.002, 9.038, 20.44], [-4.924, 6.98, 20.54], [-0.946, 5.007, 20.381]]}}], "notes_on_the_results": {"notes": ["in its cell the two crystals have mixed, so the interface isn't abrupt: the barrier there is that of the mixed layer found, and not of the contact's own crystal and face, and the interface energy includes the heat of that reaction, as far as this thin cell and short search let it go", "the search could add or remove atoms at the chemical potentials given, as if from a reservoir, and the interface energy includes what that gained; had the two crystals been their only source, with pure elements left over or the alloy's proportions shifted, the same cells would give 0.86 J/m², or less if those elements reacted in turn", "along (001) this ordered alloy is a stack of pure planes, and the search tried only three of each face's four endings, so which parent compound's layer meets the contact, and a surplus of up to a plane, may come from that limit or from only a slight preference"]}, "run_times": ["structure search with the learned potential PET-MAD (149 atoms): 790 s on 16 vCPUs (AMD EPYC).", "r²SCAN relaxation in our DFT code (149 atoms): 220 s on 16 vCPUs (AMD EPYC).", "r²SCAN single point in our DFT code (149 atoms): 972 s on 16 vCPUs (AMD EPYC)."]}